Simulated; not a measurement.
{"material": "GaN with Zn on 12.5% of the cation sites and Ge on 12.5% of the cation sites, stress-free", "series": ["GaN with 6 Zn on cation sites and 6 X on cation sites, in a cell of 48 formula units, stress-free: the element X changes", "GaN with 6 X on cation sites and 6 Ge on cation sites, in a cell of 48 formula units, stress-free: the element X changes", "GaN with n Zn on cation sites and n Ge on cation sites, in a cell of 48 formula units, stress-free: the number n changes"], "method": "Plane-wave PAW DFT in our DFT code, with static nuclei, in a neutral periodic cell of 48 formula units, Ga36Zn6Ge6N48. Structures were searched with the learned potential PET-MAD, which also proposed the steps, and relaxed on r²SCAN+rVV10's forces at the k-point (¼, ¼, ¼). Values in r²SCAN, PBEsol and LDA are each relaxed again in that functional, on its own lattice, and HSE06's are single points on the r²SCAN+rVV10 structures. Energies, gaps and charges are taken on four k-points that include Γ, after a search for lower electronic states, which also tries spin in the main method, and in the others if the gap is narrow. A gap is between the last filled and the first empty level there, a defect's included. The smooth cutoff is centred at 570 eV, or 510 eV in HSE06. The cell's size and c/a are free, and it keeps its hexagonal shape. The cations are in one fixed quasi-random arrangement. Coordinations are Hoppe's effective ones, with their weighted bond lengths. The dopants' and vacancies' sites aren't searched again in the reversed state, so it can differ in energy. Uniform reversal is a climbing elastic band on which the columns of atoms along c are held in step. The atoms are otherwise free. A barrier is its top over the starting state. That top wasn't tested for a second unstable direction, so a lower way may lie beside it. The polarisation is half the charge that a reversal moves along c, by Berry phases. Those phases, and the images' and the reversed state's energies, are at (¼, ¼, ¼). The steepest slope is the field along c at which the band's own path would run downhill throughout. Nothing is relaxed in a field, so it only estimates the intrinsic coercive field. Real films switch by nuclei and moving walls, at lower fields. The free path holds no atoms, and its barrier depends on the cell's size. It was searched with PET-MAD, on which its way between the saddles rests. The other methods have only the saddle that is highest in the main one.", "known_errors": ["The checks against measurements give mean differences, for r²SCAN+rVV10 unless another method is named. Our marks were set beforehand. A value's is in brackets, and changes between compositions or stresses have to be within 50% of their size, with 80% going the right way.", "The polarisation, against the remanent one of AlScN, AlBN, AlYN, AlGdN, GaScN and ZnMgO films: 7% off on 15 values (mark 10%); the changes are 37% off; 6 of 6 go the right way. This met our marks.", "The steepest slope of a uniform reversal's energy against its polarisation, in stress-free cells, against alloy films' coercive fields: 4.0 times as large on 9 values (mark 50%). This missed our marks. In clamped AlScN it's 6 times. Films switch by nuclei and moving walls.", "That slope's relative changes, against those of coercive fields: the changes are 39% off; 12 of 14 go the right way. This met our marks.", "Barriers have no measured values. Other dopants weren't checked, nor the effects of vacancies.", "VASP's r²SCAN+rVV10 differs by 1% on 6 barriers (of 228 meV per formula unit on average).", "In undoped crystals, on 24 barriers (of 409 meV per formula unit on average), the differences from the RPA are 3% for r²SCAN+rVV10, 4% for r²SCAN, 8% for PBEsol, 4% for LDA and 2% for HSE06.", "The free path is searched twice, the second time harder, and the lower sound one is kept. ", "Our DFT code warns that the Berry phases' mesh is coarse, but 2×2×4 k-points changed 7 polarisations by 0.2% at most.", "Another quasi-random arrangement of the dopants changed 12 uniform barriers by 4% on average, and 19 meV per formula unit at most."], "starting_state": {"r²SCAN+rVV10": {"a_A": 3.18, "c_A": 5.183, "c_over_a": 1.63, "mean_u": 0.3766, "least_and_most_buckling_of_a_column_A": [0.58, 0.7], "volume_per_cation_site_A3": 22.7, "by_element": {"Ga": {"coordination": 3.9, "bond_A": 1.94, "bader_charge_e": 1.67}, "Ge": {"coordination": 3.9, "bond_A": 1.879, "bader_charge_e": 2.07}, "Zn": {"coordination": 4.0, "bond_A": 2.011, "bader_charge_e": 1.12}, "N": {"coordination": 3.9, "bond_A": 1.939, "bader_charge_e": -1.65}}}, "gap_eV": {"r²SCAN+rVV10": 1.31, "HSE06": 2.25}}, "uniform_reversal": {"by the layered hexagonal structure": {"motion": "Each buckled layer flattens, and buckles the other way.", "barrier_meV_per_formula_unit": {"r²SCAN+rVV10": 451.5, "r²SCAN": 457.7, "PBEsol": 426.5, "LDA": 443.2, "HSE06": 453.7}, "polarisation_uC_per_cm2": {"r²SCAN+rVV10": 134.3, "r²SCAN": 133.6, "PBEsol": 133.9, "LDA": 136.7}, "steepest_slope_as_a_field_there_and_back_MV_per_cm": {"r²SCAN+rVV10": [39.8, 39.4], "r²SCAN": [38.5, 38.3], "PBEsol": [37.6, 37.4], "LDA": [39.4, 39.2]}, "reversed_state's_energy_meV_per_formula_unit": {"r²SCAN+rVV10": -0.6, "r²SCAN": -0.5, "PBEsol": -0.5, "LDA": -0.5}, "r²SCAN+rVV10": {"anions'_mean_travel_against_the_cations_A": 1.279, "effective_charge_of_an_anion_over_that_travel_e": -2.98, "images": {"charge_switched_uC_per_cm2": [0.0, 6.7, 18.3, 38.0, 65.7, 98.6, 134.3, 169.7, 202.3, 230.0, 249.9, 261.8, 268.6], "energy_meV_per_formula_unit": [0.0, 24.7, 90.1, 191.0, 312.7, 413.5, 452.4, 414.3, 314.5, 192.3, 90.6, 24.3, -0.6], "largest_force_left_eV_per_A": 0.03}}, "top": {"r²SCAN+rVV10": {"a_A": 3.305, "c_A": 4.699, "c_over_a": 1.422, "mean_u": 0.5, "least_and_most_buckling_of_a_column_A": [0.0, 0.0], "volume_per_cation_site_A3": 22.22, "by_element": {"Ga": {"coordination": 3.5, "bond_A": 1.937, "bader_charge_e": 1.7}, "Ge": {"coordination": 4.0, "bond_A": 1.91, "bader_charge_e": 2.11}, "Zn": {"coordination": 3.5, "bond_A": 1.996, "bader_charge_e": 1.15}, "N": {"coordination": 3.5, "bond_A": 1.938, "bader_charge_e": -1.68}}}, "gap_eV": {"r²SCAN+rVV10": 1.1, "HSE06": 2.05}}}}, "lowest_free_path_found": {"search": "PET-MAD relaxed 10 paths, towards 1 reversed state. The one that was kept, by its r²SCAN+rVV10 top, began as the route by the layered hexagonal structure, taken by single columns. It has 18 high summits in PET-MAD, of which r²SCAN+rVV10 refined 1.", "barrier_meV_per_formula_unit": {"r²SCAN+rVV10": 110.7, "r²SCAN": 104.5, "PBEsol": 103.7, "LDA": 111.3, "HSE06": 100.5}, "r²SCAN+rVV10": {"barrier_eV_per_cell": 5.31, "barrier_over_the_lowest_uniform_one": 0.25, "columns_at_the_top": {"under a fifth of the way": 16, "on their way": 1, "over four fifths of the way": 7}}, "top": {"r²SCAN+rVV10": {"a_A": 3.196, "c_A": 5.26, "c_over_a": 1.646, "mean_u": 0.4536, "least_and_most_buckling_of_a_column_A": [-0.73, 0.73], "volume_per_cation_site_A3": 23.26, "by_element": {"Ga": {"coordination": 3.9, "bond_A": 1.937, "bader_charge_e": 1.67}, "Ge": {"coordination": 4.0, "bond_A": 1.875, "bader_charge_e": 2.07}, "Zn": {"coordination": 3.9, "bond_A": 2.011, "bader_charge_e": 1.12}, "N": {"coordination": 3.8, "bond_A": 1.935, "bader_charge_e": -1.65}}}, "gap_eV": {"r²SCAN+rVV10": 1.32, "HSE06": 2.27}}}, "changes": {"from": "GaN, stress-free", "the barrier to uniform reversal by the layered hexagonal structure, in meV per formula unit": {"r²SCAN+rVV10": -38.7, "r²SCAN": -37.7, "PBEsol": -41.6, "LDA": -43.8, "HSE06": -36.0, "methods_agree_on_the_sign": "yes"}, "the barrier on the lowest free path found, in meV per formula unit": {"r²SCAN+rVV10": -15.5, "r²SCAN": -15.5, "PBEsol": -14.8, "LDA": -15.3, "HSE06": -15.9, "methods_agree_on_the_sign": "yes"}, "the polarisation that reverses by the layered hexagonal structure, in μC/cm²": {"r²SCAN+rVV10": 0.1, "r²SCAN": 0.1, "PBEsol": 0.2, "LDA": 0.1, "methods_agree_on_the_sign": "too close to tell"}}, "r²SCAN+rVV10_structure_at_the_top_by_the_layered_hexagonal_structure": {"cell_A": [[9.914, 0.0, 0.0], [0.0, 11.448, 0.0], [0.0, 0.0, 9.398]], "fractional_positions": {"Ga": "0.0023 0.9974 0.9723; 0.1699 0.2486 0.9619; 0.0026 0.1674 0.2195; 0.1672 0.4148 0.2145; 0.9990 0.9978 0.4669; 0.1694 0.2489 0.4743; 0.0003 0.1657 0.7186; 0.1631 0.4141 0.7201; 0.0012 0.5007 0.9664; 0.9996 0.6661 0.2240; 0.1713 0.9180 0.2261; 0.0003 0.4999 0.4710; 0.1664 0.7499 0.4797; 0.9972 0.6672 0.7158; 0.1679 0.9193 0.7146; 0.3348 0.1661 0.2210; 0.4983 0.4169 0.2181; 0.4971 0.2516 0.4808; 0.3330 0.5005 0.9474; 0.5006 0.7496 0.9584; 0.4984 0.9180 0.2114; 0.5015 0.7512 0.4801; 0.5011 0.9194 0.7277; 0.8346 0.2490 0.9673; 0.6636 0.1682 0.2158; 0.6639 0.9990 0.4670; 0.8320 0.2471 0.4715; 0.6659 0.1646 0.7247; 0.8350 0.4148 0.7181; 0.6668 0.4984 0.9563; 0.8341 0.7519 0.9699; 0.8305 0.9208 0.2121; 0.6659 0.4998 0.4813; 0.8327 0.7542 0.4693; 0.6711 0.6689 0.7195; 0.8324 0.9205 0.7270", "Ge": "0.1648 0.7512 0.9619; 0.4976 0.2519 0.9607; 0.3331 0.6628 0.2183; 0.3320 0.5002 0.4856; 0.8332 0.4163 0.2200; 0.6662 0.6638 0.2189", "Zn": "0.3346 0.0006 0.9658; 0.3371 0.0008 0.4733; 0.3334 0.1610 0.7157; 0.5013 0.4152 0.7185; 0.3338 0.6707 0.7191; 0.6646 0.0011 0.9714", "N": "0.0005 0.9998 0.2190; 0.1650 0.2524 0.2187; 0.9997 0.1667 0.4667; 0.1691 0.4203 0.4680; 0.0000 0.0008 0.7202; 0.1621 0.2510 0.7173; 0.0011 0.1659 0.9714; 0.1676 0.4190 0.9655; 0.9963 0.4978 0.2201; 0.1705 0.7454 0.2064; 0.9996 0.6664 0.4653; 0.1615 0.9109 0.4672; 0.9971 0.5007 0.7175; 0.1606 0.7504 0.7356; 0.0029 0.6666 0.9752; 0.1623 0.9084 0.9743; 0.3331 0.9996 0.2182; 0.5024 0.2538 0.1999; 0.3357 0.1745 0.4519; 0.4957 0.4210 0.4566; 0.3340 0.9928 0.7206; 0.5035 0.2484 0.7420; 0.3370 0.1748 0.9853; 0.4980 0.4200 0.9799; 0.3306 0.5022 0.2310; 0.4996 0.7393 0.2178; 0.3320 0.6630 0.4496; 0.5039 0.9100 0.4588; 0.3277 0.4997 0.7013; 0.5075 0.7493 0.7213; 0.3284 0.6652 0.9877; 0.5025 0.9092 0.9797; 0.6669 0.0033 0.2341; 0.8333 0.2547 0.2184; 0.6629 0.1716 0.4700; 0.8330 0.4162 0.4527; 0.6674 0.0004 0.7040; 0.8336 0.2514 0.7204; 0.6642 0.1745 0.9705; 0.8345 0.4180 0.9854; 0.6714 0.5003 0.2206; 0.8285 0.7479 0.2175; 0.6680 0.6648 0.4512; 0.8338 0.9166 0.4675; 0.6745 0.5038 0.7170; 0.8337 0.7513 0.7215; 0.6681 0.6631 0.9871; 0.8367 0.9154 0.9713"}}, "run_times": ["one route's r²SCAN+rVV10 relaxations and elastic bands in our DFT code, with starts and steps from PET-MAD (96 atoms): 869 s on 8 vCPUs (AMD EPYC 9755).", "a search for paths with PET-MAD, and its r²SCAN+rVV10 saddles in our DFT code, 2 runs (96 atoms): 1,730 to 5,695 s each on 16 vCPUs (Intel Xeon 6975P-C).", "r²SCAN+rVV10 single points in our DFT code, with a search for lower electronic states and Bader charges (96 atoms): 707 s on 8 vCPUs (AMD EPYC 9755).", "the phases, bands and saddle relaxed again in r²SCAN, in our DFT code, with steps from PET-MAD (96 atoms): 653 s on 8 vCPUs (AMD EPYC 9755).", "r²SCAN single points in our DFT code, with a search for lower electronic states (96 atoms): 368 s on 8 vCPUs (AMD EPYC 9755).", "the phases, bands and saddle relaxed again in PBEsol, in our DFT code, with steps from PET-MAD (96 atoms): 601 s on 8 vCPUs (AMD EPYC 9755).", "PBEsol single points in our DFT code, with a search for lower electronic states (96 atoms): 476 s on 8 vCPUs (Intel Xeon 6975P-C).", "the phases, bands and saddle relaxed again in LDA, in our DFT code, with steps from PET-MAD (96 atoms): 419 s on 8 vCPUs (AMD EPYC 9755).", "LDA single points in our DFT code, with a search for lower electronic states (96 atoms): 165 s on 8 vCPUs (AMD EPYC 9755).", "HSE06 single points in our DFT code, with a search for lower electronic states (96 atoms): 90 s on one H100.", "r²SCAN+rVV10 single points in our DFT code, with a search for lower electronic states and Berry phases (96 atoms): 198 s on 8 vCPUs (AMD EPYC 9755).", "r²SCAN single points in our DFT code, with a search for lower electronic states and Berry phases (96 atoms): 184 s on 8 vCPUs (AMD EPYC 9755).", "PBEsol single points in our DFT code, with a search for lower electronic states and Berry phases (96 atoms): 164 s on 8 vCPUs (AMD EPYC 9755).", "LDA single points in our DFT code, with a search for lower electronic states and Berry phases (96 atoms): 130 s on 8 vCPUs (AMD EPYC 9755)."]}